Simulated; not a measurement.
{"formula": "Gd2H2I3Cl", "space_group": "P3m1", "property": "band gap", "method": {"name": "HSE06, without phonons or spin–orbit coupling, but for the values that name the coupling", "program": "dft", "known_error": "In our tests on 150 semiconductors to which it gave 1 to 4 eV, HSE06 missed the measured gap by 0.3 eV on average, and was up to about 1 eV too narrow in ionic ones."}, "notes": ["Whether the gap is direct is judged in the zone of the magnetic cell, which is twice as large as the crystal's primitive cell and folds its bands.", "That is with the moments along c, and is only an estimate, since a magnet's band edges may be other states in the two methods.", "The remaining notes are on the crystal's structure and ground state.", "r²SCAN+rVV10 can choose the wrong magnetic order, or give one to a crystal that really has none."], "values": {"band_gap_eV": 4.0, "gap_type": "indirect", "least_direct_gap_eV": 4.14, "band_gap_with_spin_orbit_eV": 3.65}, "structure": {"cell": {"a": 3.967, "c": 14.805}, "sites": [["Gd", "1a", 0, 0, 0], ["Gd", "1a", 0, 0, 0.4732], ["H", "1b", "1/3", "2/3", 0.4765], ["H", "1c", "2/3", "1/3", 0.9998], ["I", "1b", "1/3", "2/3", 0.1444], ["I", "1b", "1/3", "2/3", 0.8553], ["I", "1c", "2/3", "1/3", 0.6189], ["Cl", "1c", "2/3", "1/3", 0.3605]], "relaxed_in": "r²SCAN+rVV10", "starting_structure": "a calculated one from the Open Quantum Materials Database"}, "ground_state": {"method": "r²SCAN+rVV10", "program": "dft", "energy_above_hull_meV_per_atom": 9, "band_gap_eV": 2.69, "band_gap_with_spin_orbit_eV": 2.34, "magnetic_order": "antiferromagnetic"}, "notes_on_the_results": {"notes": ["The gap with spin–orbit coupling is HSE06's, less the 0.35 eV that the coupling takes from the gap in r²SCAN+rVV10 on this structure."]}, "run_times": {"this_property": ["HSE06 single point with band energies (16 atoms, 18 k-points, bands at 8 k-points, spin-polarised): 3.4 min on 16 vCPUs (Intel Xeon)."]}}